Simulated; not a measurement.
{"formula": "Lu2Ge2O7", "space_group": "P4_12_12", "property": "shifts of the vibrations at Γ with pressure", "method": {"name": "harmonic modes at Γ, from force constants by perturbation theory in r²SCAN, in cells with 2% less and more volume, with the shape and atoms relaxed", "program": "The DFT code, with our own scripts for the modes and their slopes", "known_error": "In our tests on 14 insulators without moments, half of 62 measured slopes, all under 10 cm⁻¹ per GPa, were met within 0.4, and nine in ten within 1.1."}, "notes": ["A Grüneisen parameter is −d ln ν/d ln V, and a slope is that times the frequency over the bulk modulus, both at zero pressure and 0 K.", "In our tests, two codes' Grüneisen parameters differed by up to 0.15 for lines above 170 cm⁻¹, and mostly by up to 0.4 for those from 90 to 150, and none under 90 was compared. For a line near 90 cm⁻¹ that pressure softens fast, they were −5.9 and −4.4.", "Polar modes are taken at their transverse frequencies.", "The remaining notes are on the crystal's structure and ground state.", "A real form can lie above another if it is made at high pressure or temperature. DFT can also misrank two forms, as r²SCAN puts rutile above anatase, and hcp Co above bcc.", "The gap in r²SCAN is typically 20 to 30% too narrow, by our tests."], "values": {"highest_mode_slope_cm-1_per_GPa": 4.0, "highest_mode_gruneisen_parameter": 0.71, "least_gruneisen_parameter_of_modes_from_50_cm-1": -2.0, "modes": [{"frequency_cm-1": 59, "symmetry": "A2", "allowed_in": "infrared", "gruneisen_parameter": -0.6, "slope_cm-1_per_GPa": -0.2, "kinetic_energy_and_motion": "Lu 68%, Ge 18%"}, {"frequency_cm-1": 60, "symmetry": "B1", "allowed_in": "Raman", "gruneisen_parameter": -0.4, "slope_cm-1_per_GPa": -0.1, "kinetic_energy_and_motion": "Lu 68%, Ge 18%"}, {"frequency_cm-1": 67, "symmetry": "B2", "allowed_in": "Raman", "gruneisen_parameter": 0.4, "slope_cm-1_per_GPa": 0.2, "kinetic_energy_and_motion": "Lu 71%, Ge 18%"}, {"frequency_cm-1": 67, "symmetry": "A1", "allowed_in": "Raman", "gruneisen_parameter": -0.3, "slope_cm-1_per_GPa": -0.1, "kinetic_energy_and_motion": "Lu 66%, Ge 21%"}, {"frequency_cm-1": 80, "symmetry": "E", "allowed_in": "Raman and infrared", "gruneisen_parameter": -0.1, "slope_cm-1_per_GPa": -0.1, "kinetic_energy_and_motion": "Lu 69%, Ge 18%"}, {"frequency_cm-1": 93, "symmetry": "B1", "allowed_in": "Raman", "gruneisen_parameter": 0.7, "slope_cm-1_per_GPa": 0.4, "kinetic_energy_and_motion": "Lu 74%, O 19%"}, {"frequency_cm-1": 96, "symmetry": "E", "allowed_in": "Raman and infrared", "gruneisen_parameter": -0.6, "slope_cm-1_per_GPa": -0.4, "kinetic_energy_and_motion": "Lu 58%, Ge 26%, O 16%"}, {"frequency_cm-1": 101, "symmetry": "A1", "allowed_in": "Raman", "gruneisen_parameter": 1.7, "slope_cm-1_per_GPa": 1.1, "kinetic_energy_and_motion": "Lu 92%"}, {"frequency_cm-1": 103, "symmetry": "E", "allowed_in": "Raman and infrared", "gruneisen_parameter": 1.4, "slope_cm-1_per_GPa": 0.9, "kinetic_energy_and_motion": "Lu 73%, Ge 16%"}, {"frequency_cm-1": 110, "symmetry": "E", "allowed_in": "Raman and infrared", "gruneisen_parameter": 1.5, "slope_cm-1_per_GPa": 1.1, "kinetic_energy_and_motion": "Lu 86%"}, {"frequency_cm-1": 115, "symmetry": "B2", "allowed_in": "Raman", "gruneisen_parameter": 1.2, "slope_cm-1_per_GPa": 0.9, "kinetic_energy_and_motion": "Lu 57%, Ge 27%, O 16%"}, {"frequency_cm-1": 116, "symmetry": "A1", "allowed_in": "Raman", "gruneisen_parameter": 1.4, "slope_cm-1_per_GPa": 1.0, "kinetic_energy_and_motion": "Lu 90%"}, {"frequency_cm-1": 116, "symmetry": "A2", "allowed_in": "infrared", "gruneisen_parameter": 1.2, "slope_cm-1_per_GPa": 0.9, "kinetic_energy_and_motion": "Lu 73%, Ge 18%"}, {"frequency_cm-1": 116, "symmetry": "B1", "allowed_in": "Raman", "gruneisen_parameter": 0.5, "slope_cm-1_per_GPa": 0.3, "kinetic_energy_and_motion": "Lu 58%, Ge 25%, O 18%"}, {"frequency_cm-1": 133, "symmetry": "E", "allowed_in": "Raman and infrared", "gruneisen_parameter": 1.2, "slope_cm-1_per_GPa": 1.0, "kinetic_energy_and_motion": "Lu 71%, Ge 17%"}, {"frequency_cm-1": 133, "symmetry": "A2", "allowed_in": "infrared", "gruneisen_parameter": -2.0, "slope_cm-1_per_GPa": -1.7, "kinetic_energy_and_motion": "O 94%; bends Ge₂O₇ groups"}, {"frequency_cm-1": 141, "symmetry": "E", "allowed_in": "Raman and infrared", "gruneisen_parameter": -0.5, "slope_cm-1_per_GPa": -0.5, "kinetic_energy_and_motion": "O 73%; bends Ge₂O₇ groups"}, {"frequency_cm-1": 145, "symmetry": "B1", "allowed_in": "Raman", "gruneisen_parameter": 0.5, "slope_cm-1_per_GPa": 0.5, "kinetic_energy_and_motion": "Ge 68%, O 31%; shifts Ge₂O₇ groups"}, {"frequency_cm-1": 148, "symmetry": "E", "allowed_in": "Raman and infrared", "gruneisen_parameter": 0.9, "slope_cm-1_per_GPa": 0.8, "kinetic_energy_and_motion": "Lu 39%, Ge 34%, O 28%"}, {"frequency_cm-1": 153, "symmetry": "B2", "allowed_in": "Raman", "gruneisen_parameter": 1.3, "slope_cm-1_per_GPa": 1.3, "kinetic_energy_and_motion": "Lu 76%"}, {"frequency_cm-1": 156, "symmetry": "A2", "allowed_in": "infrared", "gruneisen_parameter": 0.3, "slope_cm-1_per_GPa": 0.3, "kinetic_energy_and_motion": "Ge 48%, O 36%, Lu 16%"}, {"frequency_cm-1": 163, "symmetry": "B1", "allowed_in": "Raman", "gruneisen_parameter": 1.2, "slope_cm-1_per_GPa": 1.3, "kinetic_energy_and_motion": "Lu 60%, O 36%"}, {"frequency_cm-1": 167, "symmetry": "A1", "allowed_in": "Raman", "gruneisen_parameter": -0.5, "slope_cm-1_per_GPa": -0.6, "kinetic_energy_and_motion": "O 68%, Ge 31%; bends Ge₂O₇ groups"}, {"frequency_cm-1": 169, "symmetry": "E", "allowed_in": "Raman and infrared", "gruneisen_parameter": -0.1, "slope_cm-1_per_GPa": -0.2, "kinetic_energy_and_motion": "O 66%, Ge 18%, Lu 16%"}, {"frequency_cm-1": 170, "symmetry": "A2", "allowed_in": "infrared", "gruneisen_parameter": 0.81, "slope_cm-1_per_GPa": 0.9, "kinetic_energy_and_motion": "O 43%, Ge 37%, Lu 20%"}, {"frequency_cm-1": 179, "symmetry": "B2", "allowed_in": "Raman", "gruneisen_parameter": 0.09, "slope_cm-1_per_GPa": 0.1, "kinetic_energy_and_motion": "O 57%, Lu 26%, Ge 17%"}, {"frequency_cm-1": 187, "symmetry": "E", "allowed_in": "Raman and infrared", "gruneisen_parameter": 1.06, "slope_cm-1_per_GPa": 1.3, "kinetic_energy_and_motion": "Ge 38%, O 34%, Lu 29%"}, {"frequency_cm-1": 189, "symmetry": "B2", "allowed_in": "Raman", "gruneisen_parameter": -0.04, "slope_cm-1_per_GPa": -0.1, "kinetic_energy_and_motion": "O 54%, Ge 32%; bends Ge₂O₇ groups"}, {"frequency_cm-1": 198, "symmetry": "A1", "allowed_in": "Raman", "gruneisen_parameter": 0.71, "slope_cm-1_per_GPa": 0.9, "kinetic_energy_and_motion": "O 47%, Ge 27%, Lu 26%"}, {"frequency_cm-1": 201, "symmetry": "B1", "allowed_in": "Raman", "gruneisen_parameter": -0.48, "slope_cm-1_per_GPa": -0.6, "kinetic_energy_and_motion": "O 75%, Ge 16%"}, {"frequency_cm-1": 204, "symmetry": "A2", "allowed_in": "infrared", "gruneisen_parameter": -0.63, "slope_cm-1_per_GPa": -0.8, "kinetic_energy_and_motion": "O 80%; bends Ge₂O₇ groups"}, {"frequency_cm-1": 206, "symmetry": "E", "allowed_in": "Raman and infrared", "gruneisen_parameter": 0.36, "slope_cm-1_per_GPa": 0.5, "kinetic_energy_and_motion": "O 68%, Ge 18%"}, {"frequency_cm-1": 220, "symmetry": "B1", "allowed_in": "Raman", "gruneisen_parameter": -0.14, "slope_cm-1_per_GPa": -0.2, "kinetic_energy_and_motion": "O 96%; bends Ge₂O₇ groups"}, {"frequency_cm-1": 225, "symmetry": "B1", "allowed_in": "Raman", "gruneisen_parameter": 0.82, "slope_cm-1_per_GPa": 1.2, "kinetic_energy_and_motion": "O 47%, Ge 39%"}, {"frequency_cm-1": 231, "symmetry": "A2", "allowed_in": "infrared", "gruneisen_parameter": 1.49, "slope_cm-1_per_GPa": 2.2, "kinetic_energy_and_motion": "O 45%, Lu 29%, Ge 27%"}, {"frequency_cm-1": 232, "symmetry": "E", "allowed_in": "Raman and infrared", "gruneisen_parameter": 0.86, "slope_cm-1_per_GPa": 1.3, "kinetic_energy_and_motion": "O 60%, Ge 26%; bends Ge₂O₇ groups"}, {"frequency_cm-1": 233, "symmetry": "B2", "allowed_in": "Raman", "gruneisen_parameter": 1.86, "slope_cm-1_per_GPa": 2.8, "kinetic_energy_and_motion": "O 42%, Ge 29%, Lu 28%; stretches Lu–O"}, {"frequency_cm-1": 242, "symmetry": "A1", "allowed_in": "Raman", "gruneisen_parameter": 1.26, "slope_cm-1_per_GPa": 1.9, "kinetic_energy_and_motion": "Ge 58%, O 30%"}, {"frequency_cm-1": 247, "symmetry": "E", "allowed_in": "Raman and infrared", "gruneisen_parameter": 0.94, "slope_cm-1_per_GPa": 1.5, "kinetic_energy_and_motion": "O 58%, Ge 36%"}, {"frequency_cm-1": 252, "symmetry": "E", "allowed_in": "Raman and infrared", "gruneisen_parameter": 1.11, "slope_cm-1_per_GPa": 1.8, "kinetic_energy_and_motion": "O 52%, Ge 34%"}, {"frequency_cm-1": 255, "symmetry": "A1", "allowed_in": "Raman", "gruneisen_parameter": 0.96, "slope_cm-1_per_GPa": 1.6, "kinetic_energy_and_motion": "O 63%, Ge 30%; bends Ge₂O₇ groups"}, {"frequency_cm-1": 260, "symmetry": "B1", "allowed_in": "Raman", "gruneisen_parameter": -0.06, "slope_cm-1_per_GPa": -0.1, "kinetic_energy_and_motion": "O 59%, Ge 37%; bends Ge₂O₇ groups"}, {"frequency_cm-1": 261, "symmetry": "B2", "allowed_in": "Raman", "gruneisen_parameter": 1.21, "slope_cm-1_per_GPa": 2.0, "kinetic_energy_and_motion": "O 48%, Ge 31%, Lu 20%; bends Ge₂O₇ groups"}, {"frequency_cm-1": 268, "symmetry": "E", "allowed_in": "Raman and infrared", "gruneisen_parameter": 0.24, "slope_cm-1_per_GPa": 0.4, "kinetic_energy_and_motion": "O 65%, Ge 29%; bends Ge₂O₇ groups"}, {"frequency_cm-1": 276, "symmetry": "E", "allowed_in": "Raman and infrared", "gruneisen_parameter": 0.9, "slope_cm-1_per_GPa": 1.6, "kinetic_energy_and_motion": "O 63%, Ge 26%; bends Ge₂O₇ groups"}, {"frequency_cm-1": 280, "symmetry": "E", "allowed_in": "Raman and infrared", "gruneisen_parameter": 0.77, "slope_cm-1_per_GPa": 1.4, "kinetic_energy_and_motion": "O 79%; bends Ge₂O₇ groups"}, {"frequency_cm-1": 288, "symmetry": "A1", "allowed_in": "Raman", "gruneisen_parameter": 0.2, "slope_cm-1_per_GPa": 0.4, "kinetic_energy_and_motion": "O 87%; bends Ge₂O₇ groups"}, {"frequency_cm-1": 293, "symmetry": "A2", "allowed_in": "infrared", "gruneisen_parameter": 1.15, "slope_cm-1_per_GPa": 2.1, "kinetic_energy_and_motion": "O 53%, Ge 34%"}, {"frequency_cm-1": 297, "symmetry": "B1", "allowed_in": "Raman", "gruneisen_parameter": 1.16, "slope_cm-1_per_GPa": 2.2, "kinetic_energy_and_motion": "O 67%, Ge 25%; stretches Lu–O"}, {"frequency_cm-1": 312, "symmetry": "B2", "allowed_in": "Raman", "gruneisen_parameter": 0.78, "slope_cm-1_per_GPa": 1.6, "kinetic_energy_and_motion": "O 81%, Ge 18%; bends Ge₂O₇ groups"}, {"frequency_cm-1": 316, "symmetry": "E", "allowed_in": "Raman and infrared", "gruneisen_parameter": 0.45, "slope_cm-1_per_GPa": 0.9, "kinetic_energy_and_motion": "O 66%, Ge 31%; bends Ge₂O₇ groups"}, {"frequency_cm-1": 333, "symmetry": "A1", "allowed_in": "Raman", "gruneisen_parameter": 0.59, "slope_cm-1_per_GPa": 1.2, "kinetic_energy_and_motion": "O 69%, Ge 31%; bends Ge₂O₇ groups"}, {"frequency_cm-1": 349, "symmetry": "E", "allowed_in": "Raman and infrared", "gruneisen_parameter": 0.79, "slope_cm-1_per_GPa": 1.8, "kinetic_energy_and_motion": "O 72%, Ge 26%; bends Ge₂O₇ groups"}, {"frequency_cm-1": 353, "symmetry": "A2", "allowed_in": "infrared", "gruneisen_parameter": 0.99, "slope_cm-1_per_GPa": 2.2, "kinetic_energy_and_motion": "O 79%, Ge 17%; bends Ge₂O₇ groups"}, {"frequency_cm-1": 360, "symmetry": "B2", "allowed_in": "Raman", "gruneisen_parameter": 0.74, "slope_cm-1_per_GPa": 1.7, "kinetic_energy_and_motion": "O 71%, Ge 26%; bends Ge₂O₇ groups"}, {"frequency_cm-1": 371, "symmetry": "B1", "allowed_in": "Raman", "gruneisen_parameter": 1.5, "slope_cm-1_per_GPa": 3.5, "kinetic_energy_and_motion": "O 95%; bends Ge₂O₇ groups"}, {"frequency_cm-1": 382, "symmetry": "A2", "allowed_in": "infrared", "gruneisen_parameter": 1.06, "slope_cm-1_per_GPa": 2.6, "kinetic_energy_and_motion": "O 84%; bends Ge₂O₇ groups"}, {"frequency_cm-1": 383, "symmetry": "A1", "allowed_in": "Raman", "gruneisen_parameter": 1.32, "slope_cm-1_per_GPa": 3.2, "kinetic_energy_and_motion": "O 87%; bends Ge₂O₇ groups"}, {"frequency_cm-1": 388, "symmetry": "B2", "allowed_in": "Raman", "gruneisen_parameter": 1.06, "slope_cm-1_per_GPa": 2.6, "kinetic_energy_and_motion": "O 82%, Ge 17%; bends Ge₂O₇ groups"}, {"frequency_cm-1": 395, "symmetry": "E", "allowed_in": "Raman and infrared", "gruneisen_parameter": 1.34, "slope_cm-1_per_GPa": 3.4, "kinetic_energy_and_motion": "O 88%; bends Ge₂O₇ groups"}, {"frequency_cm-1": 406, "symmetry": "E", "allowed_in": "Raman and infrared", "gruneisen_parameter": 1.0, "slope_cm-1_per_GPa": 2.6, "kinetic_energy_and_motion": "O 86%; bends Ge₂O₇ groups"}, {"frequency_cm-1": 427, "symmetry": "A2", "allowed_in": "infrared", "gruneisen_parameter": 0.92, "slope_cm-1_per_GPa": 2.5, "kinetic_energy_and_motion": "O 83%, Ge 17%; bends Ge₂O₇ groups"}, {"frequency_cm-1": 429, "symmetry": "E", "allowed_in": "Raman and infrared", "gruneisen_parameter": 0.96, "slope_cm-1_per_GPa": 2.6, "kinetic_energy_and_motion": "O 92%; bends Ge₂O₇ groups"}, {"frequency_cm-1": 441, "symmetry": "A1", "allowed_in": "Raman", "gruneisen_parameter": 1.07, "slope_cm-1_per_GPa": 3.0, "kinetic_energy_and_motion": "O 95%; bends Ge₂O₇ groups"}, {"frequency_cm-1": 443, "symmetry": "B2", "allowed_in": "Raman", "gruneisen_parameter": 0.92, "slope_cm-1_per_GPa": 2.6, "kinetic_energy_and_motion": "O 93%; bends Ge₂O₇ groups"}, {"frequency_cm-1": 451, "symmetry": "B1", "allowed_in": "Raman", "gruneisen_parameter": 0.94, "slope_cm-1_per_GPa": 2.7, "kinetic_energy_and_motion": "O 86%; bends Ge₂O₇ groups"}, {"frequency_cm-1": 456, "symmetry": "A1", "allowed_in": "Raman", "gruneisen_parameter": 1.43, "slope_cm-1_per_GPa": 4.1, "kinetic_energy_and_motion": "O 92%; bends Ge₂O₇ groups"}, {"frequency_cm-1": 459, "symmetry": "E", "allowed_in": "Raman and infrared", "gruneisen_parameter": 1.28, "slope_cm-1_per_GPa": 3.8, "kinetic_energy_and_motion": "O 88%; bends Ge₂O₇ groups"}, {"frequency_cm-1": 466, "symmetry": "A2", "allowed_in": "infrared", "gruneisen_parameter": 1.47, "slope_cm-1_per_GPa": 4.4, "kinetic_energy_and_motion": "O 98%; bends Ge₂O₇ groups"}, {"frequency_cm-1": 483, "symmetry": "E", "allowed_in": "Raman and infrared", "gruneisen_parameter": 1.03, "slope_cm-1_per_GPa": 3.1, "kinetic_energy_and_motion": "O 83%, Ge 16%; bends Ge₂O₇ groups"}, {"frequency_cm-1": 486, "symmetry": "E", "allowed_in": "Raman and infrared", "gruneisen_parameter": 1.21, "slope_cm-1_per_GPa": 3.7, "kinetic_energy_and_motion": "O 93%; bends Ge₂O₇ groups"}, {"frequency_cm-1": 489, "symmetry": "B1", "allowed_in": "Raman", "gruneisen_parameter": 1.41, "slope_cm-1_per_GPa": 4.4, "kinetic_energy_and_motion": "O 96%; bends Ge₂O₇ groups"}, {"frequency_cm-1": 512, "symmetry": "B2", "allowed_in": "Raman", "gruneisen_parameter": 1.03, "slope_cm-1_per_GPa": 3.4, "kinetic_energy_and_motion": "O 78%, Ge 21%; bends Ge₂O₇ groups"}, {"frequency_cm-1": 526, "symmetry": "A1", "allowed_in": "Raman", "gruneisen_parameter": 0.92, "slope_cm-1_per_GPa": 3.1, "kinetic_energy_and_motion": "O 71%, Ge 28%"}, {"frequency_cm-1": 535, "symmetry": "E", "allowed_in": "Raman and infrared", "gruneisen_parameter": 1.12, "slope_cm-1_per_GPa": 3.8, "kinetic_energy_and_motion": "O 83%, Ge 16%; bends Ge₂O₇ groups"}, {"frequency_cm-1": 540, "symmetry": "B2", "allowed_in": "Raman", "gruneisen_parameter": 1.04, "slope_cm-1_per_GPa": 3.6, "kinetic_energy_and_motion": "O 83%, Ge 16%; stretches Lu–O"}, {"frequency_cm-1": 674, "symmetry": "A1", "allowed_in": "Raman", "gruneisen_parameter": 1.28, "slope_cm-1_per_GPa": 5.5, "kinetic_energy_and_motion": "O 87%; stretches Ge–O antisymmetrically"}, {"frequency_cm-1": 683, "symmetry": "B1", "allowed_in": "Raman", "gruneisen_parameter": 1.25, "slope_cm-1_per_GPa": 5.4, "kinetic_energy_and_motion": "O 87%; stretches Ge–O antisymmetrically"}, {"frequency_cm-1": 683, "symmetry": "E", "allowed_in": "Raman and infrared", "gruneisen_parameter": 1.26, "slope_cm-1_per_GPa": 5.5, "kinetic_energy_and_motion": "O 87%; stretches Ge–O antisymmetrically"}, {"frequency_cm-1": 708, "symmetry": "B2", "allowed_in": "Raman", "gruneisen_parameter": 1.21, "slope_cm-1_per_GPa": 5.5, "kinetic_energy_and_motion": "O 87%; stretches Ge–O antisymmetrically"}, {"frequency_cm-1": 709, "symmetry": "A2", "allowed_in": "infrared", "gruneisen_parameter": 1.18, "slope_cm-1_per_GPa": 5.3, "kinetic_energy_and_motion": "O 89%; stretches Ge–O"}, {"frequency_cm-1": 712, "symmetry": "E", "allowed_in": "Raman and infrared", "gruneisen_parameter": 1.19, "slope_cm-1_per_GPa": 5.4, "kinetic_energy_and_motion": "O 87%; stretches Ge–O antisymmetrically"}, {"frequency_cm-1": 750, "symmetry": "B1", "allowed_in": "Raman", "gruneisen_parameter": 1.32, "slope_cm-1_per_GPa": 6.3, "kinetic_energy_and_motion": "O 90%; stretches Ge–O"}, {"frequency_cm-1": 767, "symmetry": "A2", "allowed_in": "infrared", "gruneisen_parameter": 1.19, "slope_cm-1_per_GPa": 5.8, "kinetic_energy_and_motion": "O 91%; stretches Ge–O"}, {"frequency_cm-1": 775, "symmetry": "E", "allowed_in": "Raman and infrared", "gruneisen_parameter": 1.25, "slope_cm-1_per_GPa": 6.2, "kinetic_energy_and_motion": "O 89%; stretches Ge–O"}, {"frequency_cm-1": 786, "symmetry": "A1", "allowed_in": "Raman", "gruneisen_parameter": 1.3, "slope_cm-1_per_GPa": 6.5, "kinetic_energy_and_motion": "O 87%; stretches Ge–O antisymmetrically"}, {"frequency_cm-1": 796, "symmetry": "B2", "allowed_in": "Raman", "gruneisen_parameter": 1.24, "slope_cm-1_per_GPa": 6.3, "kinetic_energy_and_motion": "O 87%; stretches Ge–O"}, {"frequency_cm-1": 800, "symmetry": "E", "allowed_in": "Raman and infrared", "gruneisen_parameter": 1.22, "slope_cm-1_per_GPa": 6.2, "kinetic_energy_and_motion": "O 91%; stretches Ge–O"}, {"frequency_cm-1": 811, "symmetry": "E", "allowed_in": "Raman and infrared", "gruneisen_parameter": 1.1, "slope_cm-1_per_GPa": 5.7, "kinetic_energy_and_motion": "O 90%; stretches Ge–O"}, {"frequency_cm-1": 825, "symmetry": "B2", "allowed_in": "Raman", "gruneisen_parameter": 1.04, "slope_cm-1_per_GPa": 5.4, "kinetic_energy_and_motion": "O 94%; stretches Ge–O"}, {"frequency_cm-1": 831, "symmetry": "A2", "allowed_in": "infrared", "gruneisen_parameter": 1.13, "slope_cm-1_per_GPa": 6.0, "kinetic_energy_and_motion": "O 86%; stretches Ge–O antisymmetrically"}, {"frequency_cm-1": 835, "symmetry": "B1", "allowed_in": "Raman", "gruneisen_parameter": 1.08, "slope_cm-1_per_GPa": 5.7, "kinetic_energy_and_motion": "O 88%; stretches Ge–O"}, {"frequency_cm-1": 846, "symmetry": "A1", "allowed_in": "Raman", "gruneisen_parameter": 1.03, "slope_cm-1_per_GPa": 5.5, "kinetic_energy_and_motion": "O 94%; stretches Ge–O"}, {"frequency_cm-1": 850, "symmetry": "E", "allowed_in": "Raman and infrared", "gruneisen_parameter": 1.03, "slope_cm-1_per_GPa": 5.6, "kinetic_energy_and_motion": "O 90%; stretches Ge–O"}, {"frequency_cm-1": 882, "symmetry": "A2", "allowed_in": "infrared", "gruneisen_parameter": 0.73, "slope_cm-1_per_GPa": 4.1, "kinetic_energy_and_motion": "O 96%; stretches Ge–O antisymmetrically"}, {"frequency_cm-1": 889, "symmetry": "B1", "allowed_in": "Raman", "gruneisen_parameter": 0.73, "slope_cm-1_per_GPa": 4.1, "kinetic_energy_and_motion": "O 96%; stretches Ge–O antisymmetrically"}, {"frequency_cm-1": 902, "symmetry": "E", "allowed_in": "Raman and infrared", "gruneisen_parameter": 0.71, "slope_cm-1_per_GPa": 4.0, "kinetic_energy_and_motion": "O 94%; stretches Ge–O antisymmetrically"}], "bulk_modulus_GPa": 157, "percent_change_of_axes_for_1_percent_of_volume": {"a": 0.34, "c": 0.33}}, "structure": {"cell": {"a": 6.726, "c": 12.235}, "sites": [["Lu", "8b", 0.1271, 0.3559, 0.1143], ["Ge", "8b", 0.101, 0.1496, 0.6322], ["O", "4a", 0.8045, 0.8045, 0], ["O", "8b", 0.0362, 0.0783, 0.871], ["O", "8b", 0.0646, 0.6624, 0.1793], ["O", "8b", 0.1429, 0.3216, 0.2938]], "relaxed_in": "r²SCAN", "starting_structure": "a calculated one from the Materials Project"}, "ground_state": {"method": "r²SCAN", "program": "dft", "energy_above_hull_meV_per_atom": 18, "magnetic_order": "none"}, "notes_on_the_results": {"notes": ["A separate calculation of its harmonic spectrum, by frozen waves, found no imaginary mode at its own wavevectors.", "The remaining notes are on the crystal's structure and ground state.", "The crystal lies 18 meV per atom above another structure of this formula, one built by analogy with a form of Ho₂Ge₂O₇, in space group Fd-3m."]}, "run_times": {"this_property": ["r²SCAN relaxation in a fixed cell, 5 runs (44 atoms, 64 k-points): from 33 s (2 steps) to 74 s (5 steps) on 16 vCPUs (AMD EPYC), summing to 4.2 min.", "r²SCAN DFPT Γ-point phonons with their ground state, 3 runs (44 atoms, 16 k-points): 98 s to 2.4 min each on 16 vCPUs (AMD EPYC), summing to 6.2 min.", "Together these used 2.8 vCPU-hours."]}}